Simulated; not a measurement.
{"conductor": "ZrSi2 (C49)", "space_group": "Cmcm (63)", "shape": "a free-standing (010) film with both faces ending in Si that, as cut, lies 2.14 Å above the next layer, of Zr", "atoms_in_the_bare_cut's_repeat": "Zr6Si14", "nominal_thickness_nm_at_r²SCAN's_lattice": 2.48, "series": ["The (010) films of ZrSi2 (C49) with both faces ending in Si that, as cut, lies 2.14 Å above the next layer, of Zr"], "about": "The ballistic conductance counts the channels that are open along the current, with the atoms at rest. It's the most that this perfect periodic structure could pass, with ideal contacts, and isn't a resistivity: a real line conducts far less once it's longer than a mean free path, and roughness can scatter its surface's states most.", "method": "Plane-wave PAW DFT in VASP, in r²SCAN, PBEsol, RPBE and PBEsol+SOC, at 450 eV, with the datasets Si and Zr_sv, about 15 Å of vacuum and no dipole correction. The structure is r²SCAN's, and in PBEsol and RPBE it's scaled evenly to that method's own bulk volume, without being relaxed again. PBEsol+SOC adds spin–orbit coupling to PBEsol's converged potential, without further self-consistency. The self-consistent run, which gives the work function, has a Gaussian smearing of 0.06 eV, and k-points that span 60 Å or more. In its fixed potential we took the bands and their slopes at 535 k-points in r²SCAN, on a mesh that is 2 times as fine near the Fermi level. Our own script then continued each level linearly across its cell of that mesh, found the chemical potential at 300 K, and averaged the number of open channels over the electrons' energies. The bulk's values are calculated likewise, along the same direction. The nominal thickness is that of a layer that holds the conductor's atoms at the bulk's mean volume for an atom. The excess energy is at 0 K, over as much of the bulk crystal as its atoms make, with the rest as diamond Si. That is a lower bound, as the conductor may form a richer compound before it can stand beside that element. 1 fΩ m² is 10⁻¹⁵ Ω m², and one quantum is 77.5 µS.", "structure_found_by": "It's a flat cut through the crystal. It keeps r²SCAN's bulk lattice along its plane, in the shortest repeat. PBEsol relaxed all its atoms, both as cut and from a shaken start with no symmetry. The shaken one ended no lower, to within 7 meV, so r²SCAN then relaxed the other. Longer repeats and other packings weren't searched, so it needn't be the lowest form, and a real film might reconstruct or break up. r²SCAN's relaxation has 0.1 eV of smearing, and k-points that span 40 Å or more. With those it also tried a start with parallel moments and one with mixed signs. No moment of 0.1 μB stayed that lowers the cell by 3 meV, so the final runs start with no spin.", "tests": "Our sums gave free electrons' exact conductance within 1% in one, two and three dimensions, but they can miscount at a node or a small gap, usually upwards, unless the mesh there is very fine. Several metals' bulk conductances are within about 1% of those that a second code, our DFT code, gave by another method, and CoSi's and CuAl2's within 3%. A finer mesh moved most tested bulks' by at most about 1%. In seven films, of Cu, Ru, Mo, NiAl, MoP, CoSi and NbAs, a cutoff of 600 eV, 5 Å more vacuum, denser k-points or a finer mesh for the bands moved r²SCAN's conductance by at most 1.1%, its excess energy by 0.4% and its work function by 0.03 eV (0.7%). ", "lab_check": "The conductance hasn't been checked against measurements. The work functions missed our check, on 24 clean faces of ten elements, in films of 1.5 nm or more, against Derry, Kern and Worth's recommended values (as arXiv:1902.07811 quotes them). On average r²SCAN's were 0.28 eV (5.9%) off, PBEsol's 0.20 eV (4.2%) and RPBE's 0.41 eV (8.7%), mostly too low, where our mark was 5%. Their changes between faces were 38 to 43% off, against a mark of 35%, though about 89% had the right sign.", "results": {"r²SCAN": {"ballistic_conductance_along": {"[001]": {"in_quanta_of_2e2_over_h_per_nm_of_width": 13.5, "per_area_of_the_cross_section_per_fOhm_m2": 0.422, "the_bulk's_per_fOhm_m2": 0.374, "over_the_bulk's": 1.13, "quanta_with_the_chemical_potential_shifted_by_eV": {"-0.2": 15.6, "-0.1": 15.2, "+0.1": 13.0, "+0.2": 13.2}, "conductivity_over_the_bulk's_if_all_states_had_one_lifetime": 0.994}, "[100]": {"in_quanta_of_2e2_over_h_per_nm_of_width": 12.5, "per_area_of_the_cross_section_per_fOhm_m2": 0.391, "the_bulk's_per_fOhm_m2": 0.332, "over_the_bulk's": 1.18, "quanta_with_the_chemical_potential_shifted_by_eV": {"-0.2": 14.0, "-0.1": 13.3, "+0.1": 12.1, "+0.2": 13.0}, "conductivity_over_the_bulk's_if_all_states_had_one_lifetime": 0.97}}, "density_of_states_at_the_chemical_potential_per_eV_and_atom_of_the_conductor": 0.334, "the_bulk's_density_of_states": 0.206, "work_function_eV": 5.38, "excess_energy_eV_per_atom": 0.178, "excess_energy_per_nominal_surface_J_m2": 2.11}, "PBEsol": {"lengths_scaled_by": 0.9918, "ballistic_conductance_along": {"[001]": {"in_quanta_of_2e2_over_h_per_nm_of_width": 13.5, "per_area_of_the_cross_section_per_fOhm_m2": 0.427, "the_bulk's_per_fOhm_m2": 0.377, "over_the_bulk's": 1.13, "quanta_with_the_chemical_potential_shifted_by_eV": {"-0.2": 15.6, "-0.1": 15.4, "+0.1": 12.9, "+0.2": 12.3}, "conductivity_over_the_bulk's_if_all_states_had_one_lifetime": 0.971}, "[100]": {"in_quanta_of_2e2_over_h_per_nm_of_width": 12.5, "per_area_of_the_cross_section_per_fOhm_m2": 0.395, "the_bulk's_per_fOhm_m2": 0.34, "over_the_bulk's": 1.16, "quanta_with_the_chemical_potential_shifted_by_eV": {"-0.2": 14.2, "-0.1": 13.6, "+0.1": 12.1, "+0.2": 12.9}, "conductivity_over_the_bulk's_if_all_states_had_one_lifetime": 0.93}}, "density_of_states_at_the_chemical_potential_per_eV_and_atom_of_the_conductor": 0.379, "the_bulk's_density_of_states": 0.217, "work_function_eV": 5.3, "excess_energy_eV_per_atom": 0.157, "excess_energy_per_nominal_surface_J_m2": 1.89}, "RPBE": {"lengths_scaled_by": 1.0066, "ballistic_conductance_along": {"[001]": {"in_quanta_of_2e2_over_h_per_nm_of_width": 13.9, "per_area_of_the_cross_section_per_fOhm_m2": 0.431, "the_bulk's_per_fOhm_m2": 0.381, "over_the_bulk's": 1.13, "quanta_with_the_chemical_potential_shifted_by_eV": {"-0.2": 15.6, "-0.1": 15.3, "+0.1": 13.5, "+0.2": 13.2}, "conductivity_over_the_bulk's_if_all_states_had_one_lifetime": 1.0}, "[100]": {"in_quanta_of_2e2_over_h_per_nm_of_width": 12.9, "per_area_of_the_cross_section_per_fOhm_m2": 0.402, "the_bulk's_per_fOhm_m2": 0.341, "over_the_bulk's": 1.18, "quanta_with_the_chemical_potential_shifted_by_eV": {"-0.2": 14.4, "-0.1": 13.6, "+0.1": 12.7, "+0.2": 13.5}, "conductivity_over_the_bulk's_if_all_states_had_one_lifetime": 0.981}}, "density_of_states_at_the_chemical_potential_per_eV_and_atom_of_the_conductor": 0.379, "the_bulk's_density_of_states": 0.232, "work_function_eV": 5.18, "excess_energy_eV_per_atom": 0.149, "excess_energy_per_nominal_surface_J_m2": 1.75}, "PBEsol+SOC": {"lengths_scaled_by": 0.9918, "ballistic_conductance_along": {"[001]": {"in_quanta_of_2e2_over_h_per_nm_of_width": 13.3, "per_area_of_the_cross_section_per_fOhm_m2": 0.418, "the_bulk's_per_fOhm_m2": 0.377, "over_the_bulk's": 1.11, "quanta_with_the_chemical_potential_shifted_by_eV": {"-0.2": 15.5, "-0.1": 15.2, "+0.1": 12.5, "+0.2": 11.9}, "conductivity_over_the_bulk's_if_all_states_had_one_lifetime": 0.956}, "[100]": {"in_quanta_of_2e2_over_h_per_nm_of_width": 12.3, "per_area_of_the_cross_section_per_fOhm_m2": 0.387, "the_bulk's_per_fOhm_m2": 0.34, "over_the_bulk's": 1.14, "quanta_with_the_chemical_potential_shifted_by_eV": {"-0.2": 14.2, "-0.1": 13.4, "+0.1": 11.9, "+0.2": 12.5}, "conductivity_over_the_bulk's_if_all_states_had_one_lifetime": 0.905}}, "density_of_states_at_the_chemical_potential_per_eV_and_atom_of_the_conductor": 0.379, "the_bulk's_density_of_states": 0.218}}, "agreement_on_the_conductance_per_area": {"[001]": {"range_across_methods_as_percent_of_their_mean": 3, "it_is": "above the bulk's in every method"}, "[100]": {"range_across_methods_as_percent_of_their_mean": 4, "it_is": "above the bulk's in every method"}}, "inside_the_film": {"about": "In r²SCAN. The shares of the conductance along [001] weigh each state by its projections on the atoms' spheres, which favour d orbitals.", "layers": 16, "spacings_of_the_top_layers_in_the_bulk_and_here_A": [[2.141, 2.237], [0.807, 0.663], [1.535, 1.582]], "percent_of_the_conductance_by_layer_from_the_top": [["Si2", 15.3], ["Zr", 13.6], ["Si", 2.1], ["Si", 1.6], ["Zr", 6.9], ["Si2", 2.4], ["Zr", 6.7], ["Si", 1.4], ["Si", 1.4], ["Zr", 6.7], ["Si2", 2.4], ["Zr", 6.9], ["Si", 1.6], ["Si", 2.1], ["Zr", 13.6], ["Si2", 15.3]]}, "structure_in_r²SCAN": {"repeat_A": [[3.664, 0.0, 0.0], [0.0, 3.689, 0.0]], "currents'_directions": {"[001]": [1.0, 0.0, 0.0], "[100]": [0.0, 1.0, 0.0]}, "atoms_A": [["Si", 0.916, 3.689, 7.458], ["Si", 2.748, 1.844, 7.46], ["Zr", 2.748, 3.689, 9.696], ["Si", 0.916, 1.844, 10.359], ["Si", 2.748, 1.844, 11.941], ["Zr", 0.916, 3.689, 12.779], ["Si", 0.916, 1.844, 14.918], ["Si", 2.748, 3.689, 14.926], ["Zr", 2.748, 1.844, 17.074], ["Si", 0.916, 3.689, 17.879], ["Si", 2.748, 3.689, 19.421], ["Zr", 0.916, 1.844, 20.226], ["Si", 0.916, 3.689, 22.374], ["Si", 2.748, 1.844, 22.382], ["Zr", 2.748, 3.689, 24.521], ["Si", 0.916, 1.844, 25.359], ["Si", 2.748, 1.844, 26.941], ["Zr", 0.916, 3.689, 27.604], ["Si", 0.916, 1.844, 29.84], ["Si", 2.748, 3.689, 29.842]]}, "run_times": ["r²SCAN relaxation of a bulk crystal, in VASP, 4 runs (2 to 6 atoms): 14 to 250 s each on 16 vCPUs (AMD EPYC, Intel Xeon).", "r²SCAN bands of a bulk crystal, in VASP (6 atoms): 4,991 s on 32 vCPUs (AMD EPYC).", "PBEsol relaxation of a bulk crystal, in VASP, 4 runs (2 to 6 atoms): 5 to 274 s each on 16 vCPUs (AMD EPYC, Intel Xeon).", "PBEsol bands of a bulk crystal, in VASP (6 atoms): 1,603 s on 32 vCPUs (Intel Xeon).", "RPBE relaxation of a bulk crystal, in VASP, 4 runs (2 to 6 atoms): 10 to 218 s each on 16 vCPUs (AMD EPYC, Intel Xeon).", "RPBE bands of a bulk crystal, in VASP (6 atoms): 1,637 s on 32 vCPUs (AMD EPYC).", "PBEsol bands with spin–orbit coupling of a bulk crystal, in VASP (6 atoms): 8,973 s on 32 vCPUs (Intel Xeon).", "PBEsol relaxation of a film, in VASP, 2 runs (20 atoms): 1,185 to 3,306 s each on 16 vCPUs (AMD EPYC, Intel Xeon).", "r²SCAN relaxation of a film, in VASP (20 atoms): 4,123 s on 16 vCPUs (Intel Xeon).", "r²SCAN single point of a film, in VASP, 2 runs (20 atoms): 1,582 to 1,619 s each on 16 vCPUs (AMD EPYC).", "r²SCAN bands of a film, in VASP (20 atoms): 14,199 s on 16 vCPUs (Intel Xeon).", "r²SCAN single point of a bulk crystal, in VASP, 2 runs (2 to 6 atoms): 27 to 560 s each on 16 vCPUs (AMD EPYC).", "PBEsol bands of a film, in VASP (20 atoms): 4,130 s on 16 vCPUs (Intel Xeon).", "PBEsol single point of a bulk crystal, in VASP, 2 runs (2 to 6 atoms): 9 to 187 s each on 16 vCPUs (AMD EPYC, Intel Xeon).", "RPBE bands of a film, in VASP (20 atoms): 4,348 s on 16 vCPUs (AMD EPYC).", "RPBE single point of a bulk crystal, in VASP, 2 runs (2 to 6 atoms): 9 to 213 s each on 16 vCPUs (AMD EPYC).", "PBEsol bands with spin–orbit coupling of a film, in VASP (20 atoms): 26,219 s on 16 vCPUs (AMD EPYC)."]}